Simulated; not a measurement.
{"formula": "AlN", "crystal": "AlN", "space_group": "P6_3mc", "property": "how much a point defect lowers the lattice thermal conductivity", "of": {"defect": "B on N's site", "site": "2b (0.3333, 0.6667, 0.3833)", "charge": -2, "unpaired_electrons": 0, "guest's_distance_from_that_site_in_r²SCAN_Å": 0.18, "masses_amu": {"B": 10.8, "N": 14.0}, "1e20_per_cm3_as_percent_of_the_atoms": 0.1}, "series": ["Defects on N's site in AlN, at a charge of −2, as scatterers of heat", "B on N's site in AlN, at each charge, as a scatterer of heat", "B on N's site in different crystals, at a charge of −2, as a scatterer of heat"], "method": {"programs": "VASP 6.6.1 for the forces, phono3py 4.13 for three-phonon scattering and the Boltzmann equation, FourPhonon 1.3 for four-phonon scattering, and our own scripts for the sum over the three lowest branches, isotope scattering (by Tamura's formula), relaxations, force constants and T-matrix", "steps": ["The defect's spin and starting structure were taken from a separate search of ours in VASP, among several structures. By that search's energies in r²SCAN, set against HSE06's band edges, this is its stable charge for Fermi levels from 3.81 to 5.6 eV above the valence-band top, in a gap of 5.6 eV.", "It was relaxed in r²SCAN in supercells of 72 and 192 sites, and from r²SCAN's structure in HSE06 and in PBEsol in 72, each at that method's own lattice constants, in a uniform background charge. Since one k-point can distort a defect in the small supercell, r²SCAN relaxed it there with 3 symmetric ones, and the force that one alone then leaves was taken out of the other two methods' relaxations. Its distances and stretching constants are given for the large supercell in r²SCAN, and for the small one in the other two.", "In each of those, force constants were calculated for the guest and its first neighbours, and for any far-moved or spin-bearing atoms and their neighbours, by moves of ±0.02 Å, with symmetry used for equivalent atoms. In r²SCAN's small supercell that was done for the nearest 18 atoms, out to about the second neighbours, and every method takes the outer ones' part from there. HSE06 and PBEsol take the change from the small supercell to the large one from r²SCAN. Further out, to about 9 Å, the change in the force constants comes from the defect's strain and the pure crystal's third-order constants.", "Each phonon's rate of scattering is the T-matrix's, which holds to all orders for one defect in an endless crystal (after Mingo and others, 2010). It's averaged over the defect's orientations, multiplied by the concentration, and added to the phonon's other rates. A rate that is given for a frequency is a weighted mean over the phonons within about 12% of it, each scaled to it as the fourth power (or within about 20% and as the square, for the pure crystal's). So near a sharp resonance it can be far from the rate at that very frequency. Mass and bonds interfere, so their separate parts don't add up to the whole. A resonance here is a frequency at which one scattering channel's phase shift rises through an odd multiple of π/2, where that channel scatters as strongly as it can. It may be sharp or very broad, and is counted only if the shift goes on by at least 0.1π before it falls back. The shifts are found with the crystal's spectrum smoothed over about 0.2% of its highest frequency, so a resonance that needs a sharper feature of that spectrum, such as a flat band's edge, isn't counted. In 200 tests on coarser grids of frequencies and wavevectors, 96% gave the same result within 3%. In the others the lowest resonance moved by up to 60%, or was found on only one grid.", "The pure crystal was relaxed in each method, at 0 K and with no thermal expansion. HSE06's was relaxed in r²SCAN with the hybrid's change in the forces and stress added, as found in a supercell of 72 atoms.", "Its harmonic force constants come from moving each atom by ±0.02 Å, in r²SCAN in a supercell of 192 atoms. HSE06's and PBEsol's are those, plus the method's own difference from r²SCAN in 72 atoms. Each supercell has one k-point, away from Γ, and a cutoff of 420 eV. The dipoles' long-range part has VASP's Born charges in PBEsol, and the electronic permittivity in r²SCAN from our DFT code. It's multiplied by 1.01 in HSE06 and 0.92 in PBEsol, as fitted to their distant force constants.", "Its third- and fourth-order constants were fitted to the forces in small, randomly shaken supercells, in r²SCAN and in PBEsol. HSE06 has no fit of its own. It takes r²SCAN's, with the third order multiplied by 0.99, the ratio of the two methods' cubic forces in one shaken supercell.", "The conductivity is the lattice's alone, with three-phonon, four-phonon and natural isotope scattering, and is a mean over directions unless one is named. Relaxation times were summed over a mesh of 10,625 wavevectors, except in the three lowest branches, which our own script summed over 6,000 distinct ones that crowd towards Γ. There the three- and four-phonon rates are interpolated, with the three-phonon ones near Γ calculated on meshes two and four times as fine. For longer waves than were calculated, both are taken to fall as the square of the frequency. What the full solution of the Boltzmann equation adds to the relaxation times' result was taken from a mesh of 2,025 wavevectors, and the tunnelling between branches was added."], "known_error": "This method missed our pass mark against measurements at 300 K. For 11 impurities that give few free carriers, r²SCAN's added thermal resistivity is typically off by a factor of 1.6, either way, where the mark was 1.5. The worst three are off by 2.5 to 3, and the conductivity itself typically by 22%. Of 21 pairs of their samples that differ clearly, 15 are in the right order. A twelfth impurity gave no result. It's much worse for dopants that give free carriers. For five in Si, 3C-SiC and GaN, the measured added resistivity is typically four times r²SCAN's, and can be far more, probably because the carriers' own scattering is left out. So these values aren't those of a crystal with that many free carriers. The change in the force constants is cut off beyond the nearest atoms, in every method alike. Against r²SCAN's own forces for a frozen sound wave, on ten dopants, that put the bonds' part of the scattering off by about 10% in the middle of the acoustic band, and by a typical factor of 1.5 (2.7 at worst) at the lowest frequencies tested, either way. Against published calculations of 12 defects, r²SCAN's added resistivity is within 40% for nine. For three shallow dopants it's about two to four times smaller than theirs, which we haven't explained."}, "results": {"r²SCAN": {"mean_conductivity_at_300_K_without_free_carriers_W_per_m_K": {"pure": 339, "1e17 per cm³": 338, "1e18 per cm³": 334, "1e19 per cm³": 301, "1e20 per cm³": 182, "1e21 per cm³": 62.5}, "defects_per_cm3_that_lower_it_by": {"a tenth": 8.7e+18, "half": 1.2e+20}, "with_1e20_defects_per_cm3": {"fall_at_300_K_percent": 46, "added_thermal_resistivity_at_300_K_m_K_per_kW": 2.5, "conductivity_at_300_K_with_part_of_the_scattering_W_per_m_K": {"the change of mass alone": 337, "the change of the bonds alone": 179}, "other_conductivities_W_per_m_K": {"across c, at 300 K": {"pure": 347, "with_defects": 187}, "along c, at 300 K": {"pure": 324, "with_defects": 173}, "at 200 K": {"pure": 724, "with_defects": 269}, "at 400 K": {"pure": 219, "with_defects": 139}, "at 600 K": {"pure": 129, "with_defects": 95.1}, "with boundaries that limit free paths to 20 nm, at 300 K": {"pure": 36.8, "with_defects": 30.2}, "with boundaries that limit free paths to 100 nm, at 300 K": {"pure": 103, "with_defects": 67.7}, "with boundaries that limit free paths to 1000 nm, at 300 K": {"pure": 227, "with_defects": 121}}, "below_which_half_of_the_heat_is_carried_by_relaxation_times_at_300_K": {"frequency_THz": {"pure": 5.4}, "free_path_nm": {"pure": 280}}, "mean_scattering_rates_of_phonons_at_300_K_per_ns": {"2 THz": {"by_their_mass_alone": 0.0015, "in_the_pure_crystal": 3.2}, "3 THz": {"by_their_mass_alone": 0.0076, "in_the_pure_crystal": 7.0}, "4 THz": {"by_the_defects": 13, "by_their_mass_alone": 0.024, "by_their_bonds_alone": 13, "in_the_pure_crystal": 13}, "6 THz": {"by_the_defects": 48, "by_their_mass_alone": 0.13, "by_their_bonds_alone": 56, "in_the_pure_crystal": 32}, "8 THz": {"by_the_defects": 86, "by_their_mass_alone": 0.63, "by_their_bonds_alone": 90, "in_the_pure_crystal": 63}, "12 THz": {"by_the_defects": 85, "by_their_mass_alone": 0.42, "by_their_bonds_alone": 86, "in_the_pure_crystal": 150}}}, "lowest_resonance": {"frequency_THz": 3.1}, "the_guest's_neighbours": [{"to": "3 Al", "distance_Å": 1.93, "stretching_constant_eV_per_Å2": 14.7}, {"to": "1 Al", "distance_Å": 1.99, "stretching_constant_eV_per_Å2": 10.8}, {"to": "1 Al", "distance_Å": 2.47, "stretching_constant_eV_per_Å2": -1.8}], "N's_neighbours_in_the_pure_crystal": [{"to": "3 Al", "distance_Å": 1.89, "stretching_constant_eV_per_Å2": 9.0}, {"to": "1 Al", "distance_Å": 1.9, "stretching_constant_eV_per_Å2": 8.2}], "principal_stiffnesses_against_moving_that_atom_alone_eV_per_Å2": {"B": [20.3, 28.1, 28.1], "N in the pure crystal": [21.3, 22.4, 22.4]}}, "HSE06": {"mean_conductivity_at_300_K_without_free_carriers_W_per_m_K": {"pure": 334, "1e17 per cm³": 334, "1e18 per cm³": 330, "1e19 per cm³": 298, "1e20 per cm³": 183, "1e21 per cm³": 65.2}, "defects_per_cm3_that_lower_it_by": {"a tenth": 9.1e+18, "half": 1.3e+20}, "with_1e20_defects_per_cm3": {"fall_at_300_K_percent": 45, "added_thermal_resistivity_at_300_K_m_K_per_kW": 2.5, "conductivity_at_300_K_with_part_of_the_scattering_W_per_m_K": {"the change of mass alone": 332, "the change of the bonds alone": 180}, "other_conductivities_W_per_m_K": {"across c, at 300 K": {"pure": 342, "with_defects": 187}, "along c, at 300 K": {"pure": 320, "with_defects": 175}, "at 200 K": {"pure": 712, "with_defects": 275}, "at 400 K": {"pure": 216, "with_defects": 139}, "at 600 K": {"pure": 127, "with_defects": 94.5}, "with boundaries that limit free paths to 20 nm, at 300 K": {"pure": 36.8, "with_defects": 29.9}, "with boundaries that limit free paths to 100 nm, at 300 K": {"pure": 102, "with_defects": 66.1}, "with boundaries that limit free paths to 1000 nm, at 300 K": {"pure": 224, "with_defects": 118}}, "below_which_half_of_the_heat_is_carried_by_relaxation_times_at_300_K": {"frequency_THz": {"pure": 5.3}, "free_path_nm": {"pure": 280}}, "mean_scattering_rates_of_phonons_at_300_K_per_ns": {"2 THz": {"by_the_defects": 0.52, "by_their_mass_alone": 0.0016, "by_their_bonds_alone": 0.54, "in_the_pure_crystal": 3.3}, "3 THz": {"by_the_defects": 3.9, "by_their_mass_alone": 0.0077, "by_their_bonds_alone": 4.0, "in_the_pure_crystal": 7.1}, "4 THz": {"by_the_defects": 110, "by_their_mass_alone": 0.024, "by_their_bonds_alone": 110, "in_the_pure_crystal": 14}, "6 THz": {"by_the_defects": 55, "by_their_mass_alone": 0.13, "by_their_bonds_alone": 64, "in_the_pure_crystal": 32}, "8 THz": {"by_the_defects": 87, "by_their_mass_alone": 0.62, "by_their_bonds_alone": 91, "in_the_pure_crystal": 65}, "12 THz": {"by_the_defects": 87, "by_their_mass_alone": 0.4, "by_their_bonds_alone": 88, "in_the_pure_crystal": 150}}}, "lowest_resonance": {"frequency_THz": 4.0}, "the_guest's_neighbours": [{"to": "3 Al", "distance_Å": 1.91, "stretching_constant_eV_per_Å2": 15.4}, {"to": "1 Al", "distance_Å": 1.97, "stretching_constant_eV_per_Å2": 11.6}], "N's_neighbours_in_the_pure_crystal": [{"to": "3 Al", "distance_Å": 1.89, "stretching_constant_eV_per_Å2": 8.8}, {"to": "1 Al", "distance_Å": 1.9, "stretching_constant_eV_per_Å2": 7.9}], "principal_stiffnesses_against_moving_that_atom_alone_eV_per_Å2": {"B": [20.5, 27.8, 27.8], "N in the pure crystal": [21.2, 22.4, 22.4]}}, "PBEsol": {"mean_conductivity_at_300_K_without_free_carriers_W_per_m_K": {"pure": 308, "1e17 per cm³": 308, "1e18 per cm³": 303, "1e19 per cm³": 270, "1e20 per cm³": 158, "1e21 per cm³": 52.5}, "defects_per_cm3_that_lower_it_by": {"a tenth": 7.7e+18, "half": 1.1e+20}, "with_1e20_defects_per_cm3": {"fall_at_300_K_percent": 49, "added_thermal_resistivity_at_300_K_m_K_per_kW": 3.1, "conductivity_at_300_K_with_part_of_the_scattering_W_per_m_K": {"the change of mass alone": 306, "the change of the bonds alone": 155}, "other_conductivities_W_per_m_K": {"across c, at 300 K": {"pure": 314, "with_defects": 160}, "along c, at 300 K": {"pure": 297, "with_defects": 152}, "at 200 K": {"pure": 644, "with_defects": 225}, "at 400 K": {"pure": 201, "with_defects": 122}, "at 600 K": {"pure": 118, "with_defects": 84.8}, "with boundaries that limit free paths to 20 nm, at 300 K": {"pure": 35.5, "with_defects": 28.7}, "with boundaries that limit free paths to 100 nm, at 300 K": {"pure": 97.6, "with_defects": 62.1}, "with boundaries that limit free paths to 1000 nm, at 300 K": {"pure": 211, "with_defects": 107}}, "below_which_half_of_the_heat_is_carried_by_relaxation_times_at_300_K": {"frequency_THz": {"pure": 5.2}, "free_path_nm": {"pure": 260}}, "mean_scattering_rates_of_phonons_at_300_K_per_ns": {"2 THz": {"by_the_defects": 1.0, "by_their_mass_alone": 0.0018, "by_their_bonds_alone": 1.0, "in_the_pure_crystal": 3.7}, "3 THz": {"by_the_defects": 47, "by_their_mass_alone": 0.0089, "by_their_bonds_alone": 48, "in_the_pure_crystal": 7.8}, "4 THz": {"by_the_defects": 23, "by_their_mass_alone": 0.028, "by_their_bonds_alone": 22, "in_the_pure_crystal": 15}, "6 THz": {"by_the_defects": 75, "by_their_mass_alone": 0.16, "by_their_bonds_alone": 86, "in_the_pure_crystal": 36}, "8 THz": {"by_the_defects": 86, "by_their_mass_alone": 0.62, "by_their_bonds_alone": 89, "in_the_pure_crystal": 70}, "12 THz": {"by_the_defects": 90, "by_their_mass_alone": 0.4, "by_their_bonds_alone": 91, "in_the_pure_crystal": 180}}}, "lowest_resonance": {"frequency_THz": 3.3}, "the_guest's_neighbours": [{"to": "3 Al", "distance_Å": 1.92, "stretching_constant_eV_per_Å2": 14.9}, {"to": "1 Al", "distance_Å": 1.98, "stretching_constant_eV_per_Å2": 11.0}], "N's_neighbours_in_the_pure_crystal": [{"to": "3 Al", "distance_Å": 1.89, "stretching_constant_eV_per_Å2": 8.8}, {"to": "1 Al", "distance_Å": 1.9, "stretching_constant_eV_per_Å2": 7.9}], "principal_stiffnesses_against_moving_that_atom_alone_eV_per_Å2": {"B": [18.9, 26.3, 26.3], "N in the pure crystal": [19.9, 21.1, 21.1]}}}, "structure": {"host": {"cell_in_Å": {"r²SCAN": {"a": 3.105, "c": 4.976}, "HSE06": {"a": 3.104, "c": 4.975}, "PBEsol": {"a": 3.113, "c": 4.982}}, "sites_in_r²SCAN": [["Al", "2b", 0.3333, 0.6667, 0.0017], ["N", "2b", 0.3333, 0.6667, 0.3833]], "starting_structure": "a measured one from the Crystallography Open Database"}, "the_guest's_place_in_r²SCAN_as_fractions_of_the_cell": [0.333, 0.666, 0.419], "nearby_atoms_in_r²SCAN_in_Å_from_the_guest_with_x_along_a_and_y_in_the_plane_of_a_and_b": [["B", 0.0, 0.0, 0.0], ["Al", 1.63, -0.94, 0.43], ["Al", 0.0, 1.88, 0.43], ["Al", -1.63, -0.94, 0.43], ["Al", 0.0, 0.0, -1.98], ["Al", 0.0, 0.0, 2.47], ["N", 1.65, -0.95, 2.37], ["N", 0.0, 1.91, 2.37], ["N", -1.65, -0.95, 2.37], ["N", -1.58, 2.76, -0.18], ["N", 1.6, -2.75, -0.18], ["N", 3.18, -0.01, -0.18], ["N", 1.58, 2.76, -0.18], ["N", -3.18, -0.01, -0.18], ["N", -1.6, -2.75, -0.18], ["N", 1.57, -0.9, -2.71], ["N", 0.0, 1.81, -2.71], ["N", -1.57, -0.9, -2.71]]}, "notes": {"on all the methods": ["These values are for this defect alone, spread at random, with no clusters or precipitates. The higher concentrations may be far more than the crystal can dissolve.", "A charged defect comes with free carriers or with other defects that balance its charge, and their own scattering is left out, as is any heat that carriers conduct. For a shallow dopant, the free carriers can scatter more than the dopant does.", "The charge's pull on the ions is included only within the supercell. In 16 tests in r²SCAN, carrying it on to 11 Å by Coulomb's law typically raised the added resistivity by about 10% (from −4 to +21%), so it's probably a little low here, unless other charges screen that pull. The rates at the lowest frequencies typically rose by half, and at most nearly threefold, while some others fell. In 56 more tests it moved the lowest resonance by over 10% in about a tenth, and at most by a factor of two.", "Spin–orbit coupling is left out.", "In r²SCAN, the added resistivity at 1e20 per cm³ changes by 1.7% without the finest mesh of wavevectors, by relaxation times, and by 49% if the second neighbours' own force constants come from the strain alone. So the change in the bonds reaches far, and some of it probably lies beyond the atoms that were moved.", "The pure crystal's own force constants and scattering rates were calculated once beforehand, in 203 core-hours, which the runs below leave out.", "VASP prints its BRMIX warning once in a charged cell's first, rough run, since that starts from neutral atoms' density. That one is harmless."]}, "run_times": ["r²SCAN relaxation in VASP, 3 runs (72 to 192 atoms): 338 to 1,609 s each on 32 vCPUs (AMD EPYC, Intel Xeon).", "r²SCAN relaxation in VASP (72 atoms): 59 s on 16 vCPUs (AMD EPYC).", "r²SCAN force constants in VASP (72 atoms): 1,348 s on 16 vCPUs (AMD EPYC).", "the change in the force constants, and the supercell's stability, 4 runs: 1 to 2 s each on 4 vCPUs (AMD EPYC, Intel Xeon).", "r²SCAN force constants in VASP, 3 runs (192 atoms): 1,970 to 2,583 s each on 32 vCPUs (AMD EPYC).", "the T-matrix, and the Boltzmann equation in phono3py, 3 runs: 209 to 277 s each on 16 vCPUs (AMD EPYC, Intel Xeon).", "the scattering's phase shifts, for any resonances, 3 runs: 62 to 85 s each on 16 vCPUs (AMD EPYC).", "HSE06 relaxation in VASP (72 atoms): 433 s on 16 vCPUs (AMD EPYC).", "HSE06 force constants in VASP (72 atoms): 1,859 s on 16 vCPUs (AMD EPYC).", "PBEsol relaxation in VASP (72 atoms): 115 s on 16 vCPUs (AMD EPYC).", "PBEsol force constants in VASP (72 atoms): 298 s on 16 vCPUs (AMD EPYC)."]}